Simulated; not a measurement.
{"formula": "Zn2V3O8", "space_group": "P-1", "property": "band gap", "method": {"name": "HSE06, without phonons or spin–orbit coupling", "program": "dft", "known_error": "In our tests on seven magnetic oxides of Ti or V, HSE06's gap was 0.9 to 2.2 eV wider than the measured one."}, "notes": ["Whether the gap is direct is judged in the zone of the magnetic cell, which is twice as large as the crystal's primitive cell and folds its bands.", "Excitations within a partly filled d shell can absorb light far below this gap.", "The remaining notes are on the crystal's structure and ground state.", "r²SCAN+U can choose the wrong magnetic order, or give one to a crystal that really has none.", "A U can give moments to a compound with one d electron that really has none, as it does the metal SrVO₃, and VO₂, whose ions really pair.", "With a U, an order of the d orbitals can distort a crystal far more than it really does."], "structure": {"cell": {"a": 4.971, "b": 5.875, "c": 5.892, "alpha": 60.24, "beta": 73.7, "gamma": 72.53}, "sites": [["Zn", "2i", 0.142, 0.3172, 0.3058], ["V", "1a", 0, 0, 0], ["V", "2i", 0.4962, 0.2601, 0.7275], ["O", "2i", 0.2459, 0.6714, 0.1277], ["O", "2i", 0.2566, 0.1178, 0.1032], ["O", "2i", 0.2607, 0.1292, 0.658], ["O", "2i", 0.277, 0.6126, 0.609]], "relaxed_in": "r²SCAN+U (U = 1 eV on V)", "starting_structure": "a calculated one from the Alexandria database"}, "values": {"band_gap_eV": 2.57, "gap_type": "indirect", "least_direct_gap_eV": 2.63, "sizes_of_the_largest_moments_within_atomic_spheres_μB": {"V": 0.79}}, "ground_state": {"method": "r²SCAN+U", "program": "dft", "energy_above_hull_meV_per_atom": 31, "band_gap_eV": 0.98, "magnetic_order": "antiferromagnetic"}, "notes_on_the_results": {"notes": ["The remaining notes are on the crystal's structure and ground state.", "The crystal's relaxation began in space group C2/m with 13 atoms in the primitive cell, and didn't keep that symmetry."]}, "run_times": {"this_property": ["HSE06 single point with band energies (26 atoms, 30 k-points, bands at 5 k-points, spin-polarised): 5.4 min on 16 vCPUs (AMD EPYC)."]}}